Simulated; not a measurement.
{"formula": "Cu6TaO8", "space_group": "F222", "property": "relaxed structure and formation energy", "method": {"name": "r²SCAN+U (U = 3 eV on Cu)", "program": "dft", "known_error": "On oxides, oxysalts and halides of mono- and divalent Cu in our tests, each left out of the fit of its elements' energies, it missed measured formation enthalpies by 0.02 eV per atom on average. Its competing phases and elements may have used any of our builds. Put on one zero, their energies agreed within 0.13 meV per atom in nine of ten, but about one magnetic run in fifty ended in another state."}, "notes": ["A learned potential took the relaxation's first steps, and DFT finished it. No distortion of lower symmetry was looked for, except any that an order of spins or orbitals brings, so the crystal may be unstable against one.", "The values with spin–orbit coupling rest on a further run, with no atom moved and the spins started along c. All the others leave it out.", "The hull is built from a list of measured and predicted phases of these elements, in the same method. Most of those were relaxed by a learned potential and then loosely by DFT, which in a few left the potential's cell as it was.", "The energies of the metals with a U, and of O₂, F₂ and Cl₂, each have a shift that is fitted to measured formation enthalpies.", "A label such as Cu1 counts that element's sites, in the structure's order.", "The formation energy is relative to Cu's fitted energy, bcc Ta and O₂'s fitted energy.", "r²SCAN+U can choose the wrong magnetic order, or give one to a crystal that really has none."], "caution": "Some of these results are doubtful; see the notes after them.", "values": {"formation_energy_eV_per_atom": -1.211, "energy_above_hull_meV_per_atom": 136, "band_gap_eV": 0.0, "states_at_fermi_level_per_eV_per_atom": 0.05, "unenhanced_sommerfeld_coefficient_mJ_per_K2_per_mol_of_atoms": 0.13, "density_g_per_cm3": 6.02, "volume_Å3_per_atom": 12.7, "magnetic_order": "ferrimagnetic", "kind_of_order_is_decided_in_this_method": false, "net_moment_μB_per_formula_unit": 1.01, "formation_energy_with_spin_orbit_eV_per_atom": -1.21, "band_gap_with_spin_orbit_eV": 0.0, "states_at_fermi_level_with_spin_orbit_per_eV_per_atom": 0.05, "dimensions_of_bonding": 3, "is_polar": false, "nearest_neighbours_Å": {"Cu–O": 1.9, "Ta–O": 2.12}, "neighbours": {"Cu1": "4 O (2 at 1.94 and 2 at 2.00 Å) [CuO₄ square, angles 78 to 112°]", "Cu2": "4 O at 1.94 Å [CuO₄, with angles of 80, 102 and 167°]", "Cu3": "4 O (2 at 1.90 and 2 at 1.95 Å) [CuO₄ square, angles 79 to 109°]", "Ta": "8 O (4 at 2.12 and 4 at 2.14 Å) [distorted TaO₈ cube]", "O1": "3 Cu (1 at 1.90, 1 at 1.94 and 1 at 2.00 Å) and 1 Ta at 2.12 Å", "O2": "3 Cu (2 at 1.94 and 1 at 1.95 Å) and 1 Ta at 2.14 Å"}, "shortest_distances_of_other_pairs_Å": {"Cu–Cu": 3.04, "Cu–Ta": 3.22}, "lowest_mixture_of_other_formulas": [{"formula": "CuO", "space_group": "C2/c", "share_of_atoms": 0.6, "formation_energy_eV_per_atom": -0.813, "structure_is_from": "the Materials Project"}, {"formula": "CuTa2O6", "space_group": "Pmmm", "share_of_atoms": 0.3, "formation_energy_eV_per_atom": -2.673, "structure_is_from": "OQMD"}, {"formula": "Cu2O", "space_group": "Pn-3m", "share_of_atoms": 0.1, "formation_energy_eV_per_atom": -0.575, "structure_is_from": "the Materials Project"}], "energy_above_that_mixture_meV_per_atom": 136}, "structure": {"cell": {"a": 8.992, "b": 9.188, "c": 9.224}, "sites": [["Cu", "8e", 0.2799, 0, 0], ["Cu", "8f", 0, 0.2485, 0], ["Cu", "8g", 0, 0, 0.2244], ["Ta", "4c", 0.25, 0.25, 0.25], ["O", "16k", 0.0959, 0.119, 0.3651], ["O", "16k", 0.1315, 0.1151, 0.1008]], "relaxed_in": "r²SCAN+U (U = 3 eV on Cu)", "before_relaxation": {"source": "a calculated one from the Alexandria database", "space_group": "Fm-3m", "cell": {"a": 9.239}, "sites": [["Cu", "24d", 0, 0.25, 0.25], ["Ta", "4a", 0, 0, 0], ["O", "32f", 0.1347, 0.1347, 0.1347]]}}, "notes_on_the_results": {"notes": ["The states at the Fermi level are averaged over about 0.1 eV. Its bands overlap so little that this average may be what gives it most of them, so they and the Sommerfeld coefficient are only rough.", "The crystal's relaxation began in space group Fm-3m with 15 atoms in the primitive cell, and didn't keep that symmetry.", "Through its 4 O, each Cu shares edges with 2 Ta, and corners with 8 Cu (Cu–O–Cu 101 to 127°). Through its 8 O, Ta shares edges with 12 Cu.", "Another structure of this formula, one from the Materials Project in space group Fm-3m, lies 3 meV per atom above the crystal, which counts as a tie, and has nearly the same volume.", "The magnetic order is undecided, since the lowest states are too close to rank with confidence.", "Occupations of the d shells' natural orbitals, out of 1 for each spin, with U = 3 eV on Cu: Cu1, majority 1.00 × 2, 0.99, 0.98, 0.97 and minority 1.00 × 3, 0.97, 0.58; Cu3, majority 1.00 × 2, 0.99, 0.98 × 2 and minority 1.00 × 3, 0.97, 0.43; Cu2, majority 1.00 × 2, 0.99, 0.98, 0.97 and minority 1.00 × 2, 0.99, 0.97, 0.54.", "The electrons with a U may settle in several states, and this is the lowest that a search found in this cell.", "It has no gap, as the valence and conduction bands overlap, by at least 0.10 eV.", "With spin–orbit coupling it has no gap, as the valence and conduction bands, of both spins together, overlap by at least 0.11 eV. Without it there is none, as they overlap by at least 0.10 eV. The two overlaps come from different k-points, so a change in them needn't all be the coupling's.", "The crystal comes out as a metal with its U, which suits insulators: a U favours moments, and an order of charges or orbitals that would open a gap can be missed."]}, "run_times": {"relaxation_and_ground_state": ["The learned potential PET-MAD, first guess at the structure, which DFT may not use (15 atoms): 13 s on 4 vCPUs (AMD EPYC).", "r²SCAN+U single point, 22 runs (15 atoms): from 6 s (5×5×5 k-mesh, light settings) to 32 s (5×5×5 k-mesh, spin-polarised, light settings) on 4 vCPUs (AMD EPYC), summing to 6.4 min.", "r²SCAN+U single point, 19 runs (spin-polarised): from 10 s (30 atoms, 72 k-points, light settings) to 91 s (30 atoms, 108 k-points, light settings) on 16 vCPUs, summing to 11 min.", "r²SCAN+U search for the lowest filling of the orbitals, 3 runs (15 atoms, 16 k-points, spin-polarised, light settings): 11 to 17 s each on 4 vCPUs (AMD EPYC), summing to 42 s.", "r²SCAN+U relaxation, 8 runs (spin-polarised): from 11 s (15 atoms, 6×6×6 k-mesh, 5 steps) to 87 s (30 atoms, 96 k-points, 7 steps) on 16 vCPUs (AMD EPYC), summing to 6.1 min.", "r²SCAN+U single point with band energies, 5 runs (15 atoms, 8×8×8 k-mesh, spin-polarised): from 33 s (bands at 12 k-points) to 2.1 min (bands at 623 k-points) on 16 vCPUs (AMD EPYC), summing to 4.3 min.", "r²SCAN+U single point with density of states (15 atoms, 5×5×5 k-mesh, 10×10×10 k-mesh for the density of states, spin-polarised): 56 s on 16 vCPUs (AMD EPYC).", "r²SCAN+U+SOC single point with density of states (15 atoms, 5×5×5 k-mesh, 10×10×10 k-mesh for the density of states): 4.7 min on 16 vCPUs (AMD EPYC).", "r²SCAN+U+SOC single point with band energies (15 atoms, 5×5×5 k-mesh, bands at 18 k-points): 39 s on 16 vCPUs (AMD EPYC).", "Together these used 7.9 vCPU-hours."]}}